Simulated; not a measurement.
{"material": "amorphous Hf₅₈La₂₃Si₁₄Al₅ oxynitride with 50% N", "nominal_atomic_percent": {"Al": 2.01, "Hf": 23.31, "La": 9.24, "N": 29.9, "O": 29.9, "Si": 5.63}, "how_its_cells_were_made": "The learned potential PET-MAD-S 1.6 cooled 6 melts of about 98 atoms (starting temperature 4400 to 4500 K) at 97 to 99 K/ps, with its pressure corrected to DFT's, to 45% of their starting temperature, and then to 300 K in a few ps. VASP, in r²SCAN+rVV10 without spin, then relaxed each glass's atoms and volume at 0 K. Springs kept the hot anions from pairing. So fast a quench leaves more disorder than a real glass has, and the composition may really crystallise or unmix.", "cell": "Number 2 of 6. One cell's values scatter about the glass's.", "atoms_in_the_cell": {"Al": 2, "Hf": 22, "La": 9, "N": 29, "O": 29, "Si": 6}, "structure": {"method": "A learned potential's quench, last relaxed in r²SCAN+rVV10 by our DFT code.", "cubic_cell_side_angstrom": 11.043, "positions_angstrom": {"Al": [[2.01, 5.26, 4.59], [0.13, 5.16, 6.86]], "Hf": [[5.35, 8.6, 2.1], [2.87, 10.37, 4.22], [5.44, 3.28, 9.47], [2.36, 10.95, 9.67], [0.18, 8.28, 10.48], [3.77, 8.16, 10.21], [9.76, 8.41, 6.57], [4.71, 10.81, 7.07], [6.05, 2.69, 4.46], [4.57, 0.87, 1.78], [5.72, 8.31, 5.34], [9.53, 7.25, 2.89], [1.95, 5.31, 9.54], [1.91, 7.89, 2.01], [9.24, 6.49, 8.94], [7.98, 9.07, 0.16], [1.78, 2.84, 0.19], [9.67, 10.61, 8.97], [9.34, 3.47, 9.32], [6.74, 8.58, 8.28], [5.78, 0.05, 10.06], [10.77, 5.22, 0.65]], "La": [[10.35, 2.54, 4.35], [2.42, 7.83, 6.89], [7.7, 5.08, 6.25], [7.96, 10.81, 3.49], [4.07, 5.09, 1.7], [7.53, 1.23, 7.16], [10.96, 0.24, 1.49], [7.63, 3.09, 1.36], [2.81, 2.84, 7.08]], "N": [[4.8, 9.43, 8.87], [8.63, 5.07, 10.59], [3.33, 1.22, 3.76], [7.57, 10.13, 9.35], [10.08, 8.4, 4.49], [7.41, 7.37, 10.06], [5.84, 4.8, 10.88], [3.09, 6.82, 8.97], [1.13, 9.94, 5.69], [9.58, 4.76, 7.73], [2.0, 9.1, 10.6], [7.94, 2.63, 5.16], [1.29, 9.6, 3.04], [0.09, 6.29, 9.82], [1.86, 4.99, 0.58], [5.36, 1.27, 8.47], [3.98, 9.25, 5.55], [3.48, 2.62, 1.52], [3.04, 5.68, 6.03], [8.22, 7.28, 7.21], [6.28, 9.97, 0.9], [1.21, 0.95, 10.79], [10.78, 3.36, 10.79], [3.86, 7.52, 1.13], [11.04, 7.47, 1.36], [9.89, 9.87, 10.9], [2.76, 0.42, 7.44], [6.51, 9.68, 6.57], [6.35, 4.27, 2.96]], "O": [[8.63, 8.86, 2.12], [1.01, 2.36, 2.55], [1.27, 4.33, 7.89], [2.81, 3.91, 3.8], [3.93, 0.13, 10.98], [7.9, 6.4, 4.11], [5.45, 1.23, 5.76], [9.75, 5.21, 2.41], [5.54, 6.67, 6.7], [6.38, 9.22, 3.73], [4.58, 4.43, 7.95], [10.32, 0.06, 4.02], [6.23, 1.4, 2.83], [5.41, 6.83, 3.45], [0.59, 10.65, 8.31], [10.1, 8.45, 8.7], [0.45, 4.58, 5.2], [9.27, 1.51, 8.87], [5.99, 1.85, 0.07], [7.26, 3.37, 8.61], [9.08, 1.54, 2.26], [3.99, 9.97, 2.55], [0.2, 6.93, 6.78], [7.13, 6.55, 1.55], [5.43, 4.28, 5.63], [2.03, 6.58, 3.43], [9.27, 10.35, 6.94], [3.01, 3.24, 9.64], [0.65, 1.61, 6.28]], "Si": [[6.72, 5.89, 3.08], [7.14, 5.89, 10.95], [0.12, 9.72, 4.32], [2.6, 2.51, 2.99], [1.17, 0.16, 6.85], [4.56, 5.34, 6.58]]}}, "density": {"method": "The volume that VASP's r²SCAN+rVV10 gave after the learned potential's quench.", "known_error": "It was 4% from the measured density (root mean square) in 45 oxide glasses and dense films.", "g_per_cm3": 7.73}, "thermal_conductivity": {"method": "Calculated by the harmonic theory of Allen and Feldman, in r²SCAN+rVV10 without spin, by our plane-wave PAW DFT code. That relaxed the cell's atoms again at its volume, to 0.003 eV/Å, and found its force constants by perturbation theory, at 500 eV and Γ. They were interpolated to 4×4×4 wavevectors, with the long-ranged forces of the Born charges. A mode's diffusivity sums its couplings to the others by the heat flux, and we gave that sum's delta function a Gaussian's standard deviation of 1.1 meV, which is four spacings of the lower half of the modes. The modes have Bose–Einstein statistics, and the structure is frozen at every temperature. Anharmonicity, the long free paths of sound waves, any electrons' heat and a film's interfaces are left out.", "known_error": "It usually reads low, and it failed its check on films. For about 55 bulk oxide glasses at room temperature, it gave a median 0.8 of the measured value, and 0.65 to 1.1 for eight in ten. About a quarter of those were measured as diffusivities, which we multiplied by our own heat capacities. For 19 oxide and nitride films the median was 0.8 too, but that range was 0.5 to 1.6, and it predicted the changes between one laboratory's films no better than assuming none. In–Zn and In–Ga–Zn oxides read 0.45 to 0.75, and no oxide of Hf or Zr could be checked. Other temperatures are nearly unchecked, and the cold values can be much lower still, as Si₃N₄'s was at 100 K.", "at_300_k_w_per_m_k": 0.685, "along_x_y_and_z_at_300_k_w_per_m_k": [0.659, 0.701, 0.696], "by_temperature_w_per_m_k": {"100 K": 0.382, "150 K": 0.494, "200 K": 0.578, "250 K": 0.64, "300 K": 0.685, "400 K": 0.744, "500 K": 0.777, "600 K": 0.798}}, "dielectric_response": {"method": "Perturbation theory in r²SCAN+rVV10 by our DFT code, on a shifted 2×2×2 mesh, with the ions' part from the harmonic modes at Γ. One soft mode can dominate that part in a cell.", "known_error": "These weren't themselves checked against measurements. In 356 oxide cells both constants were a median 2% above those of a method in VASP, whose static constant erred by about 25% against measured oxides. That one was 1.6 to 1.8 times too high for five of nine films with much La or Zr, and only 0.4 to 0.6 of the four highest measured constants, those of Nb₂O₅, SrTa₂O₆, LaLuO₃ and a bismuth borate.", "electronic_dielectric_constant": 5.24, "static_dielectric_constant": 21.9, "mean_born_charges_e": {"Al": 3.0, "Hf": 4.53, "La": 4.27, "N": -3.11, "O": -2.55, "Si": 3.34}}, "run_times": ["r²SCAN+rVV10 relaxation, perturbation theory with a field and Allen–Feldman sums in our DFT code (97 atoms): 696 s on 16 vCPUs (AMD EPYC)."]}